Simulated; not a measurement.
{"formula": "BaTa2O3(PO4)2", "space_group": "R-3m", "property": "spin–orbit splittings at the band edges", "method": {"name": "r²SCAN with spin–orbit coupling", "program": "dft", "known_error": "In our tests on 11 semiconductors with no atom heavier than tellurium, r²SCAN's split-off energies were typically 5% under the measured ones (in Carrier and Wei, arXiv:cond-mat/0403409), while its gaps are usually too narrow, and its spin splittings have had only one test against measurement (Sakano et al., arXiv:1205.3005)."}, "notes": ["The bands, and so the gap, were made self-consistent with spin–orbit coupling, with no atom moved.", "The crystal has an inversion, which with time reversal keeps every level twofold, so no band's spins are split.", "The remaining notes are on the crystal's structure and ground state.", "In a wide-gap oxide of Ti, V, Nb, Ta, Mo or W, the gap in r²SCAN is typically 0 to 15% below the measured edge of absorption, by our tests."], "values": {"r²SCAN_gap_without_the_coupling_eV": 3.29, "r²SCAN_gap_with_the_coupling_eV": 3.2, "valence_top_at": "Γ", "conduction_bottom_at": "Γ", "valence_spin_splitting_meV": 0, "valence_spin_splitting_coefficient_α_eV_Å": 0, "conduction_split_off_energy_eV": 0.44, "conduction_spin_splitting_meV": 0, "conduction_spin_splitting_coefficient_α_eV_Å": 0}, "structure": {"cell": {"a": 5.29, "c": 29.153}, "sites": [["Ba", "3a", 0, 0, 0], ["Ta", "6c", 0, 0, 0.1292], ["P", "6c", 0, 0, 0.3997], ["O", "6c", 0, 0, 0.3481], ["O", "9d", 0.5, 0, 0.5], ["O", "18h", 0.1588, 0.8412, 0.5819]], "relaxed_in": "r²SCAN", "starting_structure": "a calculated one, made by putting other elements into a structure from the Materials Project or the Crystallography Open Database and relaxing it with the learned potential PET-OMat"}, "ground_state": {"method": "r²SCAN", "program": "dft", "energy_above_hull_meV_per_atom": 0, "magnetic_order": "none"}, "notes_on_the_results": {"notes": ["Without the coupling, the valence edge at Γ has three levels within 104 meV. With it, the second pair of levels there lies 23 meV lower than the first, and the third 114 meV lower. The closest fit to one threefold level has a split-off energy of 33 meV. That doesn't count as a value, since unrelated levels can fit so small an energy by chance.", "Without the coupling, the conduction edge at Γ has three levels within 237 meV. With it, the second pair of levels there lies 185 meV higher than the first, and the third 570 meV higher. That fits one threefold level which the crystal field has split, with a split-off energy of 443 meV, though the levels' orbitals weren't examined."]}, "run_times": {"this_property": ["r²SCAN+SOC single point with band energies (16 atoms, 49 k-points, with a search for the band edges over many further k-points): 12 s on 16 vCPUs (AMD EPYC)."]}}